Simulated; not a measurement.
{"formula": "Li3Tl3CdBr8", "space_group": "R-3m", "property": "band gap", "method": {"name": "HSE06, without phonons or spin–orbit coupling, but for the values that name the coupling", "program": "dft", "known_error": "In our tests on ten halides of Tl or Pb, HSE06 without spin–orbit coupling missed the measured gap by 0.3 eV on average, either way."}, "notes": ["The change that spin–orbit coupling makes to the gap is from HSE06 made self-consistent with it.", "In our tests on five halides of Tl or Pb, HSE06's gap with the coupling was 0.4 to 1.0 eV narrower than the measured one.", "Coordinates of k are in the reciprocal axes of the conventional cell."], "structure": {"cell": {"a": 8.032, "c": 22.887}, "sites": [["Li", "9d", 0.5, 0, 0.5], ["Tl", "9e", 0.5, 0, 0], ["Cd", "3b", 0, 0, 0.5], ["Br", "6c", 0, 0, 0.2319], ["Br", "18h", 0.1648, 0.8352, 0.1004]], "relaxed_in": "r²SCAN+rVV10", "starting_structure": "a calculated one from the Alexandria database"}, "values": {"band_gap_eV": 2.73, "gap_type": "indirect", "valence_top_at": "zone-boundary point k = (0, 0, 1.5)", "conduction_bottom_at": "Γ", "least_direct_gap_eV": 3.56, "least_direct_gap_at": "zone-boundary point k = (0, 0, 1.5)", "band_gap_with_spin_orbit_eV": 2.56, "least_direct_gap_with_spin_orbit_eV": 3.34}, "ground_state": {"method": "r²SCAN+rVV10", "program": "dft", "energy_above_hull_meV_per_atom": 44, "band_gap_eV": 2.29, "band_gap_with_spin_orbit_eV": 2.12, "magnetic_order": "none"}, "run_times": {"this_property": ["HSE06 single point with band energies (15 atoms, 25 k-points, bands at 2 k-points): 26 s on 16 vCPUs (Intel Xeon).", "HSE06 single point (15 atoms, 2×2×2 k-mesh): 12 s on 16 vCPUs (Intel Xeon).", "HSE06+SOC single point (15 atoms, 2×2×2 k-mesh): 54 s on 16 vCPUs (Intel Xeon).", "Together these used 25 vCPU-minutes."]}}